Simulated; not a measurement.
{"formula": "Mg3NiO4", "space_group": "Pm-3m", "property": "core-level shift in X-ray photoemission", "of": {"line": "O 1s", "reference": "IrO₂, in space group 136"}, "method": {"name": "r²SCAN without a U or spin–orbit coupling, with a core electron taken out of one atom in a supercell of 64 atoms, and the valence electrons relaxed (ΔSCF). Our own script subtracts the reference crystal's result", "program": "VASP 6.6.1, with our DFT code and pydefect 0.10.1 for a charged supercell's images", "known_error": "Our only tests on magnets were ten lines of Fe, Co, Ni, NiO, Co₃Sn₂S₂, CuBi₂O₄ and VN (to which r²SCAN gives moments), of which divalent Cu's lay 1.5 eV below the measured one, and the others from 0.7 below to 0.4 above, while in ionic oxides without moments most lines were about 1 eV too high."}, "notes": ["The spins were started in the crystal's antiferromagnetic order, but without its U. The reference, IrO₂, is calculated with no moments allowed, so any shift includes what the moments themselves do.", "The hole leaves the supercell charged. The screening part includes a correction of +0.62 eV for its periodic images, with the electrons' permittivity of 3.9 that our DFT code gives in PBEsol+U.", "Counted from the valence band's top, as the known error's measurements of such crystals are too, a shift tells as much of that top as of the atom's charge. Counted from the Fermi level, as most spectra are, the line would lie higher by up to that top's real distance from the conduction band. The top is r²SCAN's, whose error differs between kinds of state, so a small shift between two crystals with unlike tops may be the functional's.", "The sites of O are numbered as the structure lists them, and a value without a site is the mean over its atoms.", "A positive shift is a higher binding energy than the reference's. The initial-state part is from the level's depth in the ground state, and the screening part is positive where the hole is screened less well than in the reference. Satellites, vibrations and surfaces are left out.", "The level's depth is from the crystal's own cell, and the screening part from two runs of the supercell with the same settings, with the hole and without. There the hole's atom is a species of its own, and the others may have softer PAW files.", "The reference was calculated at its measured structure.", "The remaining notes are on the crystal's structure and ground state.", "In our tests on oxides of divalent Mn or Ni, the gap in r²SCAN with a U was mostly too narrow, by up to 1.8 eV.", "r²SCAN+U can choose the wrong magnetic order, or give one to a crystal that really has none."], "values": {"binding_energy_from_the_valence_band_top_eV": 528.96, "binding_energy_shift_eV": -1.04, "initial_state_part_eV": -3.07, "screening_part_eV": 2.03, "binding_energy_from_the_valence_band_top_by_site_eV": {"O1": 529.0, "O2": 528.95}, "binding_energy_shift_by_site_eV": {"O1": -1.0, "O2": -1.05}, "initial_state_part_by_site_eV": {"O1": -3.35, "O2": -2.97}, "screening_part_by_site_eV": {"O1": 2.35, "O2": 1.92}, "counted_from": "the valence band's top", "reference_counted_from": "the Fermi level"}, "structure": {"cell": {"a": 4.201}, "sites": [["Mg", "3c", 0, 0.5, 0.5], ["Ni", "1a", 0, 0, 0], ["O", "1b", 0.5, 0.5, 0.5], ["O", "3d", 0.5, 0, 0]], "relaxed_in": "r²SCAN+U (U = 2.4 eV on Ni)", "starting_structure": "a calculated one from the Materials Project"}, "ground_state": {"method": "r²SCAN+U", "program": "our DFT code", "energy_above_hull_meV_per_atom": 0, "magnetic_order": "antiferromagnetic"}, "run_times": {"this_property": ["Our DFT code, PBEsol+U DFPT permittivity and Born charges with their ground state (16 atoms, 5×5×5 k-mesh, 6×6×6 k-mesh for the field's response in a reduced basis, spin-polarised): 62 s on 16 vCPUs (AMD EPYC).", "pydefect, image-charge correction: 1 s on 4 vCPUs (Intel Xeon).", "Its runs, timed or not, include those on its reference."]}}